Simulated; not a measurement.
{"step": "Mo(CH2CHCH2)Cp(CO)2* + O* → MoCp(CO)2* + CH2CH(CH2)O*", "covered_by": "O*, 16 in the cell, or 9.1 a nm²", "abbreviations": {"Cp": "cyclopentadienyl, C5H5"}, "face": "Mo(110)", "about": "Part of a network of reactions for the thermal atomic layer deposition of Mo on itself. The slab was cut from the crystal at rev-vdW-DF2's lattice (a = 3.149 Å), and is 6.7 Å thick, with its lowest 50% of atoms held. In rev-vdW-DF2's tests of this slab with Cl, CO and an adatom, a finer k-mesh than the energies' moved an energy of adsorption by up to 0.03 eV (1.5%), a wider cell (where the site was the same) by 0.02 eV (0.8%), and more held layers by 0.02 eV (0.9%), where the percentages are of those energies' mean size. ", "method": "Plane-wave PAW DFT in our DFT code. rev-vdW-DF2 made the structures and vibrations, from starts that learned potentials proposed, and r²SCAN+rVV10, optB88-vdW and RPBE are single points on those structures. optB88-vdW is close kin to rev-vdW-DF2, so their agreement shows little. RPBE has no dispersion, so it binds large fragments too weakly, to the slab and to each other. A star marks what is adsorbed. Energies are electronic, with no zero-point energy unless they say so. PET-MAD ran with D3 dispersion. The slab is Mo100, with its lowest 50 atoms held, in a cell of 1.75 nm² by 25 Å, with a dipole correction. Its k-mesh is 2×2 shifted for structures and 3×3 for energies, which are extrapolated from a Gaussian smearing of 0.2 eV. Each energy had a search for lower electronic states. rev-vdW-DF2's also tested for a magnet, and the other methods have spin only where it found one. In a bond or a structure the slab's atoms are marked (s) and the layer's (l), and z is from the slab's highest atom under the layer alone. Atoms count as bonded within 1.22 times the sum of their covalent radii plus 0.1 Å, and hollows of different stacking aren't told apart. Wavenumbers are with the slab held still, so by the reduced mass the stretch of a bond to one of its atoms is too low, by up to about half where that atom is much the lighter. The layer is held still too, so the stretch of a heavy atom's bond to one of its light atoms can be several times too low. The layer's copies are spectators, and whatever the equation names is added to them. Every structure has that same count, which stay whole on the slab but are arranged anew, and its energy is taken against the layer alone, as its own search arranged it, which needn't be the lowest way. What is added can squeeze the spectators into the rest of a small cell, which can cost more than on a wide face at this coverage. Only a metal atom that is added, bare or in a complex, may bond to spectators, and not if one of its ligands is their like. Any other bond to one counts as another species, and so as another step. Whether such a layer would form, or last at a process's temperature, isn't tested here. Each reactant and product is at its lowest found, in a cell of its own with the whole layer. But Mo(CH2CHCH2)Cp(CO)2* was sought by landing the free molecule, so a lower form may lie behind a barrier. A path may pass through such a form, and the values still count from the given one.", "the_layer_alone_in_rev-vdW-DF2": {"copies_by_their_bonds": {"O to 3 Mo": 15, "O to 4 Mo": 1}}, "search": "The learned potential PET-MAD began 64 scans, tried tops in 48 further arrangements of the spectators, and refined the lowest. DFT tried 1 of its lowest paths, and a lower one may exist. Moves between sites, of the spectators too, are taken to be faster than the step.", "known_errors": ["Against 15 barriers of small molecules on Ru, Rh, Ir and NiAl, derived from measurements (three are those of functionals that match molecular beams, one of them RPBE), the mean absolute error was 0.41 eV (46% of the mean size) in rev-vdW-DF2, 0.50 (55%) in r²SCAN+rVV10, 0.35 (39%) in optB88-vdW and 0.16 (18%) in RPBE. On average rev-vdW-DF2 put the 7 from the gas 0.56 eV (77%) too low, the 5 splittings on the surface 0.29 eV (31%) too low and the 3 recombinations 0.28 eV (22%) too high. In rev-vdW-DF2, 29 differences between them of over 0.2 eV (0.87 on average) were 58% off, and 86% had the right sign. So rev-vdW-DF2 missed our pass mark (0.2 eV and 25%, with differences under 50% off and 85% right in sign). RPBE met it. Trends between faces are barely tested. No measured case had a halogen, a precursor or a large ligand, or was on Mo or a silicide.", "In all 26 whole reactions that were checked against tabulated enthalpies (of metal halides, carbonyls and RuO₄), all four methods put the way from the gaseous precursor to the film too far uphill, by a mean 1.6 to 1.9 eV a molecule (47% to 57% of the mean size). Their spread doesn't show this error, and how it's shared among the steps is unknown.", "That check is of clean faces. Among spectators only two values were checked, water's binding among O on Ru and CO's barrier to burning among O on Rh (with 0.44 of a layer, against the measured 0.5), and the mean absolute error was 0.18 eV (20% of the mean size) in rev-vdW-DF2, 0.33 (37%) in r²SCAN+rVV10, 0.18 (21%) in optB88-vdW and 0.27 (30%) in RPBE. These are too few for a pass.", "A lower arrangement may exist. A fragment that is no step's reactant has seldom had such a start.", "Of 161 random states and tops on covered faces, a search twice as long from another seed found one lower by over 0.1 eV for 29 (18%), by 1.12 eV at most, and only a higher one for 25. It found one for 1 of the 2 that had none.", "In 14 random cases with no spin in the narrower cells, VASP's r²SCAN+rVV10 gave the saddles' heights over their two ends within 0.008 eV of this program's on average (1.0% of their mean size), and 0.04 eV at worst."], "outcome": "The top is a saddle that was converged on DFT's forces, with a negative curvature along its mode. DFT relaxations from its two sides gave the structures before and after it. Those could stop at 0.05 eV/Å, so either may be a shelf and no true minimum. It's the highest point of a path of several stages, not all of which DFT followed.", "top_above_the_reactants_eV": {"covered": {"rev-vdW-DF2": 1.98, "r²SCAN+rVV10": 2.18, "optB88-vdW": 1.86, "RPBE": 2.19, "range": "0.33 eV, 16% of their mean size (0.32 eV without RPBE)"}}, "rates": {"about": "By transition-state theory, at kT/h over the highest in free energy of the top and the two sides, with no tunnelling, diffusion or count of equivalent paths. Where two fragments meet, a constant is per site, and is to be multiplied by both coverages. The adsorbate's atoms vibrate harmonically on a rigid slab, with imaginary modes and those under 50 cm⁻¹ raised to that, which understates the entropy of what is loosely bound. They leave out the layer's own vibrations and the entropy of its arrangements. The products apart have no energy here, so no rise to them is counted.", "°C": [200, 300, 400], "forward": {"rev-vdW-DF2_zero_point_change_to_the_top_eV": 0.04, "rev-vdW-DF2_prefactor_over_the_top_at_300_°C_per_s": "2.7e+12", "log10_rate_constant_per_s": {"rev-vdW-DF2": [-9.1, -5.3, -2.7], "r²SCAN+rVV10": [-11.2, -7.1, -4.2], "optB88-vdW": [-7.8, -4.3, -1.8], "RPBE": [-11.3, -7.2, -4.3], "range": [3.5, 2.9, 2.5], "range_without_RPBE": [3.4, 2.8, 2.4]}}}, "in_rev-vdW-DF2": {"apart": {"Mo(CH2CHCH2)Cp(CO)2*": "Mo to 4 Mo; C to 3 Mo (×3); C to 1 Mo; C to 2 Mo; O to 2 Mo (×2)", "O*": "O to 3 Mo"}, "along_the_path": {"before": {"eV_against_the_top_on_the_structures_mesh": -0.75, "parting_Mo1–C7_Å": 2.48, "forming_C5–O24_Å": 2.55, "bonded": "Mo to 4 Mo; C to 1 Mo (×2); H to 1 Mo; C to 3 Mo (×2); O to 1 Mo; O to 2 Mo; O to 3 Mo"}, "top": {"eV_against_the_top_on_the_structures_mesh": 0.0, "parting_Mo1–C7_Å": 2.54, "forming_C5–O24_Å": 1.81, "bonded": "Mo to 4 Mo; C to 2 Mo; C to 1 Mo; C to 3 Mo (×2); O to 1 Mo; O to 2 Mo; O to 3 Mo"}, "after": {"eV_against_the_top_on_the_structures_mesh": -0.2, "parting_Mo1–C7_Å": 2.48, "forming_C5–O24_Å": 1.48, "bonded": "Mo to 4 Mo; C to 2 Mo; C to 1 Mo (×2); C to 3 Mo (×2); O to 1 Mo; O to 2 Mo (×2)"}}, "at_the_top": {"bonds_to_the_slab_Å": {"Mo1–Mo(s)": [2.75, 2.86, 3.19, 3.29], "C2–Mo(s)": [2.39, 2.46], "C7–Mo(s)": [2.37], "C20–Mo(s)": [2.25, 2.33, 2.48], "O21–Mo(s)": [2.17], "C22–Mo(s)": [2.02, 2.14, 2.61], "O23–Mo(s)": [2.17, 2.18], "O24–Mo(s)": [2.05, 2.09, 2.29]}, "own_bonds_Å": {"C2–C5": 1.46, "Mo1–C7": 2.54, "C5–C7": 1.5, "Mo1–H9": 2.05, "Mo1–C10": 2.36, "Mo1–C12": 2.35, "C10–C12": 1.41, "Mo1–C14": 2.35, "C12–C14": 1.44, "Mo1–C16": 2.38, "C14–C16": 1.42, "Mo1–C18": 2.37, "C10–C18": 1.44, "C16–C18": 1.42, "Mo1–C20": 2.02, "C20–O21": 1.27, "Mo1–C22": 2.15, "C22–O23": 1.35}, "bader_charge_e": -2.48, "bader_charges_e": {"Mo1": 1.14, "C2": -0.34, "C5": 0.17, "C7": -0.41, "C10": -0.14, "C12": -0.09, "C14": -0.1, "C16": -0.08, "C18": -0.14, "C20": 0.12, "O21": -1.09, "C22": -0.17, "O23": -1.06, "O24": -0.97}, "work_function_eV": {"the_layer_alone": 5.62, "with_it": 4.65}, "wavenumbers_cm-1": "469i 66 74 88 129 154 172 186 213 233 266 297 308 309 322 331 342 351 378 386 415 440 446 478 492 514 540 549 580 589 591 619 690 812 819 822 842 859 897 924 941 963 989 1013 1048 1051 1055 1060 1088 1096 1112 1144 1193 1249 1290 1325 1338 1351 1354 1355 1412 1428 2645 2795 2945 2999 3053 3129 3139 3145 3154 3162", "to_the_nearest_spectators_Å": ["H8–O(l) 2.33", "O23–O(l) 2.63", "C20–O(l) 2.68"], "structure_Å": "Mo1 0.00 0.00 2.17; C2 -1.61 -3.68 1.88; H3 -1.67 -4.64 2.40; H4 -0.60 -3.21 1.98; C5 -2.60 -2.68 2.28; H6 -3.19 -2.88 3.18; C7 -2.20 -1.26 1.99; H8 -3.06 -0.59 2.15; H9 -1.61 -1.03 2.93; C10 0.43 -0.99 4.27; H11 0.25 -2.05 4.45; C12 1.64 -0.43 3.80; H13 2.55 -0.97 3.54; C14 1.46 1.00 3.71; H15 2.21 1.71 3.35; C16 0.15 1.30 4.15; H17 -0.29 2.30 4.19; C18 -0.50 0.09 4.49; H19 -1.51 0.00 4.88; C20 -0.66 1.81 1.56; O21 -0.76 3.01 1.95; C22 1.89 -0.02 1.14; O23 3.16 0.28 1.49; O24 -4.05 -2.84 1.21; Mo(s) -1.13 -1.29 -0.12; Mo(s) -1.98 1.20 -0.17; Mo(s) 1.54 -1.53 -0.16; Mo(s) 0.73 1.17 -0.20; Mo(s) -2.90 -3.89 -0.12; Mo(s) -0.28 -3.91 -0.17; Mo(s) -0.15 3.62 -0.05; Mo(s) 3.35 1.75 -0.10; Mo(s) 4.27 -0.84 0.00; Mo(s) -5.76 -3.66 -0.06; Mo(s) -3.88 -1.30 -0.20; O(l) -5.11 -0.33 1.08; O(l) 5.74 -0.12 1.15; O(l) 1.77 2.71 0.88"}}, "notes": ["Some of the clean face's values are from a cell of another width.", "The clean face's top is no saddle."], "doubts": ["Some of these results are doubtful; see the notes after them."], "notes_on_the_results": {"doubts": ["On PET-MAD 19 of 112 starts of Mo(CH2CHCH2)Cp(CO)2* on the clean face broke up, so it may split as it lands. Its state is only the lowest that stayed whole.", "Past the top the new bond has formed, but the products are still joined. DFT didn't follow the rest of the way, so the barrier may be too low."]}, "run_times": ["a search for a fragment's layers with the learned potential PET-MAD (137 atoms): 3,365 s on 16 vCPUs (AMD EPYC).", "anneals by molecular dynamics, and relaxations with a learned potential, and not DFT (116 atoms): 121 s on one shared H100.", "relaxations with a learned potential, and not DFT (116 atoms): 2 s on one shared H100.", "rev-vdW-DF2 relaxation of a slab in our DFT code, 5 runs (116 atoms): 97 to 554 s each on 16 vCPUs (AMD EPYC).", "rev-vdW-DF2 single point on a slab in our DFT code, with a search for lower electronic states, 3 runs (116 atoms): 46 to 705 s each on 16 vCPUs (AMD EPYC).", "a search for a fragment's poses with the learned potential PET-MAD (123 atoms): 1,533 s on 16 vCPUs (AMD EPYC).", "a search for a step's saddles with the learned potential PET-MAD, 2 runs (124 to 140 atoms): 6,505 to 7,026 s each on 16 vCPUs (AMD EPYC).", "a search for a fragment's poses among spectators with the learned potential PET-MAD (139 atoms): 1,862 s on 16 vCPUs (AMD EPYC).", "rev-vdW-DF2 search for a saddle and its ends in our DFT code, with the learned potential PET-MAD choosing the steps (140 atoms): 5,178 s on 16 vCPUs (Intel Xeon).", "r²SCAN+rVV10 single point on a slab in our DFT code, with a search for lower electronic states, 2 runs (116 to 140 atoms): 331 to 399 s each on 16 vCPUs (AMD EPYC).", "optB88-vdW single point on a slab in our DFT code, with a search for lower electronic states, 2 runs (116 to 140 atoms): 96 to 127 s each on 16 vCPUs (AMD EPYC).", "RPBE single point on a slab in our DFT code, with a search for lower electronic states, 2 runs (116 to 140 atoms): 96 to 216 s each on 16 vCPUs (AMD EPYC, Intel Xeon).", "a run of our DFT code that needed more memory (140 atoms): 519 s on 16 vCPUs (Intel Xeon).", "rev-vdW-DF2 single point on a slab in our DFT code, with a search for lower electronic states (140 atoms): 801 s on 32 vCPUs (Intel Xeon).", "rev-vdW-DF2 force constants of an adsorbate by finite differences in our DFT code, 4 runs (140 atoms): 1,372 to 4,146 s each on 16 vCPUs (AMD EPYC, Intel Xeon)."]}